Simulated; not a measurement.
{"formula": "C16H14N4S2", "space_group": "Pc", "property": "electric field gradients and quadrupole couplings", "method": {"name": "r²SCAN+rVV10", "program": "dft", "known_error": "In our tests on 74 crystals, 83 quadrupole couplings of various elements lay typically 10% from the measured ones, and within 25% four times in five, though small ones can be far off."}, "notes": ["The gradients are for atoms at rest. Vzz is the tensor's principal value of largest size. A coupling is the size of eQVzz/h, for the isotope's tabulated quadrupole moment Q (Stone, IAEA, INDC(NDS)-0833, 2021). A site's number counts its element's sites in the structure's order.", "Our tests had no ²H, and no ¹⁴N in a molecule. Where water or a CH₃, NH₃ or NH₄ group turns, a measured coupling is an average, and can be far smaller.", "The remaining notes are on the crystal's structure and ground state.", "In a crystal of molecules, the gap in r²SCAN+rVV10 was typically 35 to 45% narrower than by G₀W₀ in our tests."], "caution": "Some of these results are doubtful; see the notes after them.", "structure": {"cell": {"a": 13.866, "b": 4.485, "c": 12.024, "beta": 103.61}, "sites": [["C", "2a", 0, -0.0109, 0], ["C", "2a", 0.0603, 0.1134, 0.602], ["C", "2a", 0.1281, 0.2554, 0.9651], ["C", "2a", 0.1577, -0.0168, 0.1274], ["C", "2a", 0.292, 0.4084, 0.4404], ["C", "2a", 0.3666, 0.4178, 0.8944], ["C", "2a", 0.3713, 0.4561, 0.7806], ["C", "2a", 0.4343, 0.2261, 0.9643], ["C", "2a", 0.4414, 0.3022, 0.7375], ["C", "2a", 0.5055, 0.0727, 0.9216], ["C", "2a", 0.5078, 0.1102, 0.8071], ["C", "2a", 0.5773, 0.1375, 0.4955], ["C", "2a", 0.7112, 0.4581, 0.2616], ["C", "2a", 0.7424, 0.1787, 0.1182], ["C", "2a", 0.8107, 0.4694, 0.7971], ["C", "2a", 0.8731, 0.4098, 0.2338], ["H", "2a", 0.0325, 0.2596, 0.6586], ["H", "2a", 0.21, 0.0902, 0.7048], ["H", "2a", 0.2993, 0.4458, 0.5314], ["H", "2a", 0.2997, 0.17, 0.4264], ["H", "2a", 0.3201, 0.3925, 0.2256], ["H", "2a", 0.4318, 0.1969, 0.0533], ["H", "2a", 0.4449, 0.3335, 0.6492], ["H", "2a", 0.5617, -0.0117, 0.7723], ["H", "2a", 0.5661, 0.3644, 0.4619], ["H", "2a", 0.5691, 0.1406, 0.5833], ["H", "2a", 0.6575, 0.4557, 0.8063], ["H", "2a", 0.8386, 0.3294, 0.8708], ["H", "2a", 0.9524, 0.4528, 0.2577], ["H", "2a", 0.9229, 0.0795, 0.4735], ["N", "2a", 0.0328, 0.1742, 0.9307], ["N", "2a", 0.1931, 0.1682, 0.0592], ["N", "2a", 0.6755, 0.2805, 0.1719], ["N", "2a", 0.8399, 0.2351, 0.1436], ["S", "2a", 0.1633, 0.5109, 0.871], ["S", "2a", 0.7074, 0.0654, 0.5015]], "relaxed_in": "r²SCAN+rVV10", "starting_structure": "a measured one from the Crystallography Open Database"}, "values": {"sites": {"C1": {"Vzz_1e21_V_per_m2": 3.93, "asymmetry": 0.48}, "C2": {"Vzz_1e21_V_per_m2": 2.61, "asymmetry": 0.09}, "C3": {"Vzz_1e21_V_per_m2": 2.02, "asymmetry": 0.4}, "C4": {"Vzz_1e21_V_per_m2": 3.74, "asymmetry": 0.57}, "C5": {"Vzz_1e21_V_per_m2": 2.78, "asymmetry": 0.4}, "C6": {"Vzz_1e21_V_per_m2": 2.63, "asymmetry": 0.47}, "C7": {"Vzz_1e21_V_per_m2": 2.82, "asymmetry": 0.11}, "C8": {"Vzz_1e21_V_per_m2": 2.5, "asymmetry": 0.15}, "C9": {"Vzz_1e21_V_per_m2": 3.0, "asymmetry": 0.17}, "C10": {"Vzz_1e21_V_per_m2": 2.66, "asymmetry": 0.47}, "C11": {"Vzz_1e21_V_per_m2": 2.84, "asymmetry": 0.1}, "C12": {"Vzz_1e21_V_per_m2": 2.67, "asymmetry": 0.36}, "C13": {"Vzz_1e21_V_per_m2": 3.72, "asymmetry": 0.56}, "C14": {"Vzz_1e21_V_per_m2": 2.06, "asymmetry": 0.37}, "C15": {"Vzz_1e21_V_per_m2": 2.68, "asymmetry": 0.07}, "C16": {"Vzz_1e21_V_per_m2": 3.96, "asymmetry": 0.49}, "H1": {"Vzz_1e21_V_per_m2": 2.95, "asymmetry": 0.06, "isotope": "2H", "quadrupole_coupling_size_MHz": 0.204, "highest_NQR_line_MHz": 0.156}, "H2": {"Vzz_1e21_V_per_m2": 2.75, "asymmetry": 0.05, "isotope": "2H", "quadrupole_coupling_size_MHz": 0.19, "highest_NQR_line_MHz": 0.145}, "H3": {"Vzz_1e21_V_per_m2": 2.75, "asymmetry": 0.07, "isotope": "2H", "quadrupole_coupling_size_MHz": 0.19, "highest_NQR_line_MHz": 0.146}, "H4": {"Vzz_1e21_V_per_m2": 2.72, "asymmetry": 0.04, "isotope": "2H", "quadrupole_coupling_size_MHz": 0.188, "highest_NQR_line_MHz": 0.142}, "H5": {"Vzz_1e21_V_per_m2": 2.76, "asymmetry": 0.08, "isotope": "2H", "quadrupole_coupling_size_MHz": 0.191, "highest_NQR_line_MHz": 0.147}, "H6": {"Vzz_1e21_V_per_m2": 2.83, "asymmetry": 0.08, "isotope": "2H", "quadrupole_coupling_size_MHz": 0.196, "highest_NQR_line_MHz": 0.15}, "H7": {"Vzz_1e21_V_per_m2": 2.89, "asymmetry": 0.07, "isotope": "2H", "quadrupole_coupling_size_MHz": 0.2, "highest_NQR_line_MHz": 0.153}, "H8": {"Vzz_1e21_V_per_m2": 2.75, "asymmetry": 0.08, "isotope": "2H", "quadrupole_coupling_size_MHz": 0.19, "highest_NQR_line_MHz": 0.146}, "H9": {"Vzz_1e21_V_per_m2": 2.71, "asymmetry": 0.04, "isotope": "2H", "quadrupole_coupling_size_MHz": 0.187, "highest_NQR_line_MHz": 0.142}, "H10": {"Vzz_1e21_V_per_m2": 2.79, "asymmetry": 0.06, "isotope": "2H", "quadrupole_coupling_size_MHz": 0.193, "highest_NQR_line_MHz": 0.148}, "H11": {"Vzz_1e21_V_per_m2": 2.75, "asymmetry": 0.04, "isotope": "2H", "quadrupole_coupling_size_MHz": 0.19, "highest_NQR_line_MHz": 0.145}, "H12": {"Vzz_1e21_V_per_m2": 2.93, "asymmetry": 0.05, "isotope": "2H", "quadrupole_coupling_size_MHz": 0.202, "highest_NQR_line_MHz": 0.154}, "H13": {"Vzz_1e21_V_per_m2": 2.8, "asymmetry": 0.03, "isotope": "2H", "quadrupole_coupling_size_MHz": 0.193, "highest_NQR_line_MHz": 0.147}, "H14": {"Vzz_1e21_V_per_m2": 2.78, "asymmetry": 0.06, "isotope": "2H", "quadrupole_coupling_size_MHz": 0.192, "highest_NQR_line_MHz": 0.147}, "N1": {"Vzz_1e21_V_per_m2": -9.06, "asymmetry": 0.12, "Vzz_axis": "at 56° to its shortest bond (to C)", "isotope": "14N", "quadrupole_coupling_size_MHz": 4.48, "highest_NQR_line_MHz": 3.49}, "N2": {"Vzz_1e21_V_per_m2": -8.94, "asymmetry": 0.08, "Vzz_axis": "at 58° to its shortest bond (to C)", "isotope": "14N", "quadrupole_coupling_size_MHz": 4.42, "highest_NQR_line_MHz": 3.4}, "N3": {"Vzz_1e21_V_per_m2": -8.96, "asymmetry": 0.09, "Vzz_axis": "at 58° to its shortest bond (to C)", "isotope": "14N", "quadrupole_coupling_size_MHz": 4.43, "highest_NQR_line_MHz": 3.43}, "N4": {"Vzz_1e21_V_per_m2": -9.18, "asymmetry": 0.15, "Vzz_axis": "at 57° to its shortest bond (to C)", "isotope": "14N", "quadrupole_coupling_size_MHz": 4.54, "highest_NQR_line_MHz": 3.58}, "S1": {"Vzz_1e21_V_per_m2": -22.0, "asymmetry": 0.83, "isotope": "33S", "quadrupole_coupling_size_MHz": 36.8, "highest_NQR_line_MHz": 20.4}, "S2": {"Vzz_1e21_V_per_m2": -21.8, "asymmetry": 0.84, "isotope": "33S", "quadrupole_coupling_size_MHz": 36.6, "highest_NQR_line_MHz": 20.4}}}, "ground_state": {"method": "r²SCAN+rVV10", "program": "dft", "energy_above_hull_meV_per_atom": 234, "magnetic_order": "none"}, "notes_on_the_results": {"notes": ["By Löwdin's projections, N1's p orbital along the axis of Vzz holds 1.62 electrons, and the two across it 1.15 each on average; N3's p orbital along the axis of Vzz holds 1.61 electrons, and the two across it 1.16 each on average; N4's p orbital along the axis of Vzz holds 1.62 electrons, and the two across it 1.15 each on average. These counts move charge from anions to cations, so they compare only between sites with like neighbours, and to about 0.03 electron. In our tests such counts followed large changes of a gradient, but not always those of about 10%.", "Where the asymmetry is near 1, Vzz's sign and axis say little.", "The remaining notes are on the crystal's structure and ground state.", "Its volume ends 7% smaller than in the measured structure from which it began. The calculation leaves out thermal and zero-point expansion."]}, "run_times": {"this_property": ["r²SCAN+rVV10 single point with electric field gradients (72 atoms, 60 k-points): 17 s on 16 vCPUs (AMD EPYC).", "r²SCAN+rVV10 single point (72 atoms, 60 k-points): 34 s on 16 vCPUs (AMD EPYC).", "Together these used 14 vCPU-minutes."]}}